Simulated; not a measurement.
{"formula": "La3Au4In4", "space_group": "Immm", "property": "Bader charges", "method": {"name": "r²SCAN, with Bader's analysis of the density", "program": "our DFT code", "known_error": "In our tests on over 100 crystals, our DFT code's and VASP's mean charges of an element differed by 0.01 e in the median, and by about 0.3 e at most, in perchlorates, where our DFT code's match a calculation with all the electrons."}, "notes": ["Sites are numbered by element in the order of the structure's list, and are given only where an element's atoms differ by 0.05 e or more.", "A Bader charge is not an oxidation state: in a salt it's usually smaller, and in an alloy it also counts how the atoms share the space.", "Our own script averages the atoms' charges, and gives any maximum of the density on a bond between two like atoms of a non-metal or metalloid to those atoms.", "Electrons between the atoms, as in an electride, count as an atom's unless the density has a maximum there.", "The values leave out spin–orbit coupling."], "values": {"mean_charges_e": {"La": 1.54, "Au": -1.37, "In": 0.21}, "charges_of_unlike_sites_e": {"La1": 1.61, "La2": 1.5}, "mean_basin_volumes_Å3": {"La": 23.4, "Au": 28.6, "In": 21.8}}, "structure": {"cell": {"a": 4.482, "b": 7.764, "c": 15.615}, "sites": [["La", "2a", 0, 0, 0], ["La", "4j", 0.5, 0, 0.3791], ["Au", "4h", 0, 0.1924, 0.5], ["Au", "4i", 0, 0, 0.22], ["In", "8l", 0, 0.3043, 0.329]], "relaxed_in": "r²SCAN", "starting_structure": "a calculated one from the Alexandria database"}, "ground_state": {"method": "r²SCAN", "program": "our DFT code", "energy_above_hull_meV_per_atom": 32, "magnetic_order": "none"}, "run_times": {"this_property": ["Our DFT code, r²SCAN single point with Bader charges (11 atoms, 384 k-points): 24 s on 16 vCPUs (AMD EPYC)."]}}